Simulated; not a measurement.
{"formula": "Si2ON2", "space_group": "Cmc2_1", "property": "point defect", "of": {"defect": "Cl on O's site"}, "method": {"name": "HSE06 supercell at one k-point, with the atoms relaxed from where r²SCAN left them after a search in PBEsol, and corrected for its size, with r²SCAN's changes of energy in a larger supercell of 160 atoms", "program": "VASP 6.6.1, with our DFT code for the band gap and the permittivities, and pydefect 0.10.1 for the correction", "known_error": "Twenty donors' levels were 0.13 eV from measured ones on average, but the eight deeper than 0.1 eV were 0.3 off and the worst 1.2; those tests had no larger supercell and no relaxation in the hybrid. This method failed a later check on impurities of many sorts, though it would have passed without the cases in Ge. It missed 11 of 52 measured levels, and we allowed at most a fifth. With each missed one put at a band edge, it was off by 17% of the gap on average, and a guess of mid-gap by 24%. That leaves out 54 more, which it hadn't settled or hadn't been run for. Of the 33 in hosts other than Ge it missed 2, and was off by 9%, against that guess's 24%."}, "notes": ["Charges from +1 to −3 were calculated, in a supercell of 80 atoms whose images lie 10.5 Å apart. There, at one mean-value k-point, away from Γ, VASP relaxed 18 defect structures with PBEsol, and then, with r²SCAN, the best at each charge that the defect held. A relaxation stops, often at its first step in the second functional, once it is predicted to gain under 4 meV more in the first or 8 meV in the second, and that gain is counted. One that runs out of steps may have up to 50 meV left. The size correction (after Kumagai and Oba) uses a static permittivity of 5.3 to 6.4 by axis.", "The study in r²SCAN has these doubts. A charge more negative than −1 would be unusual for this defect, and isn't counted. Its last electrons may be trapped on the host's atoms beside it. Whether a charge more negative than −1 is stable isn't known, since that turns on an energy that this method can't give. The hybrid started only from its structures, so a level beside a charge of −2 isn't settled here either.", "Only the nearest neighbours are listed, so longer bonds may be left out.", "The remaining notes are on the crystal's structure and ground state.", "The gap in r²SCAN is typically 20 to 30% too narrow, by our tests."], "caution": "Some of these results are doubtful; see the notes after them.", "values": {"host_band_gap_eV": 6.59, "stable_charges": [1, -1], "further_charges_may_be_stable": true, "transition_levels": [{"charges": "+1/-1", "above_valence_band_eV": 4.04, "below_conduction_band_eV": 2.55}]}, "structure": {"cell": {"a": 8.885, "b": 5.501, "c": 4.856}, "sites": [["Si", "8b", 0.1768, 0.1506, 0], ["O", "4a", 0, 0.2108, 0.0513], ["N", "8b", 0.2183, 0.1241, 0.6552]], "relaxed_in": "r²SCAN", "starting_structure": "a measured one from the Crystallography Open Database"}, "ground_state": {"method": "r²SCAN", "program": "our DFT code", "energy_above_hull_meV_per_atom": 0, "magnetic_order": "none"}, "notes_on_the_results": {"notes": ["VASP then relaxed the perfect cell and five of the defect's structures in HSE06, on the same lattice. The perfect cell's atoms moved by up to 0.03 Å, which gained 0.02 eV, and the defect's structures were given the same moves beforehand. The valence-band top is the perfect cell's highest level, moved by r²SCAN's step from its k-point to the true top. The gap of 6.59 eV is HSE06's by our DFT code on r²SCAN's structure, less the 0.02 eV by which relaxing narrowed it at the cell's k-point.", "With r²SCAN, VASP also relaxed the states that are stable or nearly so in a larger supercell, of 160 atoms whose images lie 13.2 Å apart, and corrected them likewise. That changed their energies by 0.00 eV at +1, 0.00 eV at 0, 0.00 eV at −1 and +0.03 eV at −2. HSE06 wasn't run in that cell, and its energies at those charges are given the same changes.", "As the Fermi level rises through the gap, the defect's charge seems to go from +1 to −1, then −2. (+1/−1) lies 4.04 eV above the valence-band top and 2.55 eV below the conduction-band bottom. It takes more than one electron at once (negative U), and there the charge 0 lies 0.97 eV higher. (−1/−2) isn't settled, and came out 6.35 eV above the valence-band top and 0.23 eV below the conduction-band bottom.", "Counting from the valence-band top, the study from r²SCAN's energies, in HSE06's gap of 6.61 eV on r²SCAN's structure, has (+1/−1) at 4.05 eV; (−1/−2) at 6.33 eV. Not all of that study's levels are settled.", "At a charge of +1, it has 2 Si at 2.18 Å, where O had 2 Si at 1.62 Å, and lies 0.7 Å off the site. At a charge of −1, it has 4 Si at 2.42 to 2.94 Å, 1 O at 2.67 Å and 4 N at 2.79 to 2.92 Å, where O had 2 Si at 1.62 Å and 2 N at 2.71 Å, and lies 1.9 Å off the site. At a charge of −2, with one unpaired electron and 51% of the atoms' spin on two Si, it has 2 Si at 2.37 to 2.54 Å, 1 O at 2.69 Å and 2 N at 2.82 Å, where O had 2 Si at 1.62 Å and 2 N at 2.71 Å, and lies 1.9 Å off the site.", "The defect's own relaxation in HSE06 gained 0.01 eV at +1, 0.01 eV at 0, 0.01 eV at −1, 0.01 eV at −2 and 0.02 eV at −3.", "The following capture's numbers are only for information, and aren't settled, since one of its two states isn't counted as stable. At a charge of −2 the defect can capture a hole from the valence-band top, which frees 6.35 eV. The atoms then move, by 2.0 amu^½ Å in mass-weighted distance, and give 1.00 eV to phonons, so the emission peaks at 5.35 eV. Of that relaxation, 0.27 eV is the correction for the cell's size, mostly for the ions' polarisation beyond it. The motion and its forces are only those within the cell. By the forces that set off that motion, the phonons' mean energy is 82 meV, and so the Huang–Rhys factor is 12. That makes the band 0.67 eV wide at half its height in the cold, and 0.70 eV at 300 K. The two states' parabolas cross 7.2 eV up, which is the classical barrier to capture without light. Any error in HSE06's gap passes into these energies.", "That near the conduction-band bottom, and at so high a charge, (−1/−2) may not lie in the gap at all, given the error of the correction for the cell's size.", "HSE06 often makes so wide a gap too narrow, by a few tenths of an eV or, in the widest, by over 2 eV, so levels may lie further from one edge or both than is given, and one just inside the true gap may be missed.", "The functionals r²SCAN and HSE06 agree that this defect can turn positive (a donor level) or negative (an acceptor level), and that it is stable at a charge of +1 and −1. A level counts here however deep it is, and needn't dope the crystal. Further charges may be stable in each. The one level that can be compared is (+1/−1): r²SCAN and HSE06 put it 61% and 61% of the way up their gaps, and differ by under 1% of the gap. These results aren't independent: the hybrid starts from r²SCAN's structures and spins and tries no other charge, and r²SCAN takes HSE06's band edges. The defect wasn't calculated in DD-RSH-CAM."]}, "run_times": {"this_property": ["Our DFT code, r²SCAN single point (10 atoms, 72 k-points): 4 s on 4 vCPUs (AMD EPYC).", "Our DFT code, HSE06 single point with band energies (10 atoms, 60 k-points, bands at 2 k-points): 28 s on 16 vCPUs (AMD EPYC).", "Our DFT code, r²SCAN single point with band energies (10 atoms, 180 k-points, bands at 4 k-points): 5 s on 4 vCPUs (AMD EPYC).", "Our DFT code, r²SCAN DFPT Γ-point phonons, permittivity and Born charges with their ground state (10 atoms, 72 k-points, further k-points of its own for the field's response): 14 s on 16 vCPUs (AMD EPYC).", "pydefect, finite-size charge corrections, 28 runs: 2 to 4 s each on 4 vCPUs (AMD EPYC), summing to 74 s.", "Its runs, timed or not, include those on the perfect crystal, and the semilocal search for the defect's structures."]}}